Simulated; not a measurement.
{"title": "Ligand exchange on a hydrogen-ended face, on Si₀.₅Ge₀.₅(100)-(2×1), with one H on each dimer atom: Zr(NMe₂)₄ binds at Si–H and loses NMe₂ as HNMe₂", "sort": "ligand exchange on a hydrogen-ended face", "process": "Steps of this sort occur in a precursor's half-cycle of atomic layer deposition. These molecules and this surface are one of many combinations that were calculated for comparison, and need not be a working process.", "equation": "Si–H* + Zr(NMe₂)₄ → Si–Zr(NMe₂)₃* + HNMe₂", "notation": "A star marks what is bound to the surface. NMe₂ is dimethylamido.", "surface": "Si₀.₅Ge₀.₅(100)-(2×1), with one H on each dimer atom", "molecules": ["Zr(NMe₂)₄, tetrakis(dimethylamido)zirconium (TDMAZ)", "HNMe₂, dimethylamine"], "series": [{"series": "on several surfaces: Zr(NMe₂)₄ binds at X–H and loses NMe₂ as HNMe₂", "what_changes": "the surface", "here": "Si₀.₅Ge₀.₅(100)-(2×1), with one H on each dimer atom"}, {"series": "on Si₀.₅Ge₀.₅(100)-(2×1), with one H on each dimer atom: M(NMe₂)₄ binds at Si–H and loses NMe₂ as HNMe₂", "what_changes": "the central atom M", "here": "Zr"}, {"series": "on Si₀.₅Ge₀.₅(100)-(2×1), with one H on each dimer atom: ZrL₄ binds at Si–H and loses L as HL", "what_changes": "the ligand L", "here": "NMe₂"}, {"series": "on Si₀.₅Ge₀.₅(100)-(2×1), with one H on each dimer atom: a precursor of Zr binds at Si–H and loses NMe₂ as HNMe₂", "what_changes": "the rest of the precursor", "here": "Zr(NMe₂)₄"}], "method": {"slab": "The slab was cut from the bulk crystal, with 7 atomic layers and an H-capped back. The lowest 2 layers and their H are held. The cell has r²SCAN+rVV10's own lattice constants. The alloy is one random arrangement, with each layer half Ge and every dimer Si–Ge, whereas Ge gathers at a real face. For this record DFT relaxed all but the 32 held atoms of the slab's 80 (Ge₂₈Si₂₈H₂₄), in a periodic cell of 11.07 by 11.07 Å at 90° (1.22 nm²) that is 30 Å high.", "dft": "Plane-wave PAW DFT in our DFT code, with a cutoff of 510 eV (around which the plane waves fade out), a 2×2 mesh of k-points shifted from Γ by 0.5 and 0.5 of a step, Gaussian smearing of 0.01 eV and a dipole correction. Each gas is one molecule in a box, at the same cutoff. Structures were converged on r²SCAN+rVV10's own forces, to 0.03 eV/Å unless a doubt says otherwise, by our optimiser, in which a learned potential only chooses the next point. Each energy is then a single point with a search for lower electronic states, magnetic ones included. The values in HSE06-D3(BJ), rev-vdW-DF2, RPBE and ωB97M-V are such single points on r²SCAN+rVV10's structures, and not those methods' own minima or saddles. RPBE has no dispersion term, so can put a state that dispersion binds, as it does a large adsorbed molecule, far too high.", "search": "Paths were searched with the potential PET-MAD (PET-MAD-S 1.6, learned from r²SCAN without spin), with D3(BJ) added. From 6 choices of reacting atoms it relaxed 224 poses with the bonds half made, tried to climb from 32 of them to saddles, and drove the bonds from 20 other starts, and found 51 paths, repeats included. The choices were of these sorts: at a SiH bonded to three Ge, with that group's own hydrogen; at a SiH bonded to two Ge and one Si, with that group's own hydrogen; at a SiH bonded to one Ge and two Si, with that group's own hydrogen. A second learned potential made 159 further searches for saddles and relaxed 200 poses of the adsorbed gas. 10 of the lowest paths were then tried in DFT. The record gives one that runs downhill from the gas if there is one, and otherwise the lowest, preferring those without side reactions. Each saddle has a negative curvature in DFT, and was followed down on both sides. A lower path, or another reaction altogether, may exist. Any barrier between the gas and the path's start wasn't searched for in DFT.", "zero_point_terms": "They are harmonic, from the vibrations of 19 atoms at and around the reacting bonds, with all the others held. Each is for r²SCAN+rVV10's own states, and needn't suit a method whose value is between others. None is given for a value whose free molecule isn't wholly among those atoms.", "warnings": "The optimiser's points go through the program's interface for dynamics, which can warn of a trajectory's energy whenever the search jumps to an unrelated structure. A real change of electronic state at a given structure shows against its single point, and is then listed as a doubt."}, "known_errors": ["This sort of step hasn't been checked against measurements. Where 17 of our saddles' energies from the gas were set against experiments, mostly for small molecules on silicon and metals, r²SCAN+rVV10 was off by 0.38 eV on average (70% of their mean size), and too low in 16. On the same structures the error was 0.30 eV (55%) in rev-vdW-DF2, 0.28 eV (51%) in RPBE.", "In 97 random steps of this kind, searched with one potential, a second search with twice the tries found a path more than 0.1 eV lower, or one with no barrier, in 16, where barriers averaged 0.9 eV. Three slower ones hadn't ended, and neither search can find a mechanism that wasn't among its routes.", "On our structures, mostly of non-metals, VASP's single points repeated 133 of r²SCAN+rVV10's barriers to 0.008 eV on average (1% of their mean size), and 159 reaction energies to 0.012 eV (1%). A finer k-mesh moved such values by under 0.01 eV on average (under 1%), and by 0.17 eV at most.", "Energies are electronic ones, extrapolated to no smearing, with no zero-point, thermal or entropy terms and no spin–orbit coupling. They hold for this slab and coverage, and the slab's size wasn't varied for this case."], "doubts": ["Some of these results are doubtful; see the notes after them."], "reacting_bonds": {"site_and_mechanism": "at a SiH bonded to two Ge and one Si, with that group's own hydrogen", "bonds_to_form": ["H73–N92", "Zr81–Si49"], "bonds_to_break": ["Si49–H73"], "bonds_free_to_break_or_stay": ["Zr81–N92"]}, "outcome": "One saddle was found on the path.", "values": [{"quantity": "barrier", "definition": "The energy of the saddle less that of the adsorbed complex. The path itself starts 0.06 eV above the latter, and no barrier between those two was calculated.", "eV": {"r²SCAN+rVV10": 0.49, "HSE06-D3(BJ)": 0.49, "rev-vdW-DF2": 0.44, "RPBE": 0.5, "ωB97M-V": 0.76}, "agreement": "The slab's 4 methods with dispersion span 0.32 eV, or 65% of r²SCAN+rVV10's value.", "zero_point_term_to_add_eV": {"r²SCAN+rVV10": -0.03}}, {"quantity": "saddle's energy from the gas", "definition": "The energy of the saddle less that of the reactants apart. It's negative where the saddle lies below the gas's level.", "eV": {"r²SCAN+rVV10": -0.2, "HSE06-D3(BJ)": -0.34, "rev-vdW-DF2": -0.18, "RPBE": 1.04, "ωB97M-V": -0.06}, "agreement": "The slab's 4 methods with dispersion agree on the sign, and span 0.28 eV, or 140% of r²SCAN+rVV10's value. RPBE, without dispersion, has the opposite sign to r²SCAN+rVV10."}, {"quantity": "reverse barrier", "definition": "The energy of the saddle less that of the path's end.", "eV": {"r²SCAN+rVV10": 0.42, "HSE06-D3(BJ)": 0.49, "rev-vdW-DF2": 0.34, "RPBE": -0.04, "ωB97M-V": 0.62}, "agreement": "The slab's 4 methods with dispersion span 0.28 eV, or 67% of r²SCAN+rVV10's value. RPBE, without dispersion, has the opposite sign to r²SCAN+rVV10.", "zero_point_term_to_add_eV": {"r²SCAN+rVV10": -0.21}}, {"quantity": "largest rise", "definition": "Each method's own largest rise from one state to a later one, between the reactants and the products, among the states that it calculated. In r²SCAN+rVV10 it's from the adsorbed complex to the saddle.", "eV": {"r²SCAN+rVV10": 0.49, "HSE06-D3(BJ)": 0.49, "rev-vdW-DF2": 0.44, "RPBE": 1.08, "ωB97M-V": 0.76}, "agreement": "The slab's 4 methods with dispersion span 0.32 eV, or 65% of r²SCAN+rVV10's value.", "zero_point_term_to_add_eV": {"r²SCAN+rVV10": -0.03}}, {"quantity": "adsorption energy", "definition": "The energy of the adsorbed complex less that of the reactants apart. It's negative where the gas binds, before it reacts. Only places near the reacting sites were searched.", "eV": {"r²SCAN+rVV10": -0.69, "HSE06-D3(BJ)": -0.83, "rev-vdW-DF2": -0.62, "RPBE": 0.53, "ωB97M-V": -0.82}, "agreement": "The slab's 4 methods with dispersion agree on the sign, and span 0.21 eV, or 30% of r²SCAN+rVV10's value. RPBE, without dispersion, has the opposite sign to r²SCAN+rVV10."}, {"quantity": "reaction energy", "definition": "The energy of the products apart less that of the reactants apart. It's negative where the step releases energy. The surface after was relaxed from this path's end, and may not be in its lowest form.", "eV": {"r²SCAN+rVV10": -0.26, "HSE06-D3(BJ)": -0.55, "rev-vdW-DF2": -0.24, "RPBE": 0.56, "ωB97M-V": -0.32}, "agreement": "The slab's 4 methods with dispersion agree on the sign, and span 0.31 eV, or 119% of r²SCAN+rVV10's value. RPBE, without dispersion, has the opposite sign to r²SCAN+rVV10."}, {"quantity": "reaction energy before anything leaves", "definition": "The energy of the path's end less that of the reactants apart.", "eV": {"r²SCAN+rVV10": -0.63, "HSE06-D3(BJ)": -0.83, "rev-vdW-DF2": -0.52, "RPBE": 1.08, "ωB97M-V": -0.68}, "agreement": "The slab's 4 methods with dispersion agree on the sign, and span 0.31 eV, or 49% of r²SCAN+rVV10's value. RPBE, without dispersion, has the opposite sign to r²SCAN+rVV10."}, {"quantity": "desorption energy of what leaves", "definition": "The energy of the products apart less that of the path's end. It includes the surface's relaxation afterwards, and no barrier to it was searched for.", "eV": {"r²SCAN+rVV10": 0.36, "HSE06-D3(BJ)": 0.28, "rev-vdW-DF2": 0.28, "RPBE": -0.51, "ωB97M-V": 0.36}, "agreement": "The slab's 4 methods with dispersion agree on the sign, and span 0.08 eV, or 22% of r²SCAN+rVV10's value. RPBE, without dispersion, has the opposite sign to r²SCAN+rVV10.", "zero_point_term_to_add_eV": {"r²SCAN+rVV10": -0.08}}], "rate_constants": {"about": "log₁₀ of rates in s⁻¹ over one saddle at one site, by harmonic transition-state theory. Each takes its method's energies, and r²SCAN+rVV10's quantum vibrations of the atoms that the zero-point terms cover, with those under 50 cm⁻¹ raised to that. The spread is that of the methods with dispersion. It isn't the whole error, since tunnelling, other paths, anharmonic motion and the other atoms' entropy are left out. None is given where a barrier is too low for the theory, or from a molecule that the method binds by under 3kT. They haven't been checked against measurements, and aren't rates of growth or etching.", "tables": [{"of": "From the adsorbed complex over the saddle. The molecule can desorb instead, so this doesn't rank gases by how readily they react.", "rates": [{"celsius": 100, "log10_per_second": {"r²SCAN+rVV10": 6.6, "HSE06-D3(BJ)": 6.5, "rev-vdW-DF2": 7.2, "RPBE": null, "ωB97M-V": 2.9}, "spread_in_decades": 4.3}, {"celsius": 200, "log10_per_second": {"r²SCAN+rVV10": 7.9, "HSE06-D3(BJ)": 7.8, "rev-vdW-DF2": 8.4, "RPBE": null, "ωB97M-V": 5.0}, "spread_in_decades": 3.4}, {"celsius": 300, "log10_per_second": {"r²SCAN+rVV10": 8.8, "HSE06-D3(BJ)": 8.7, "rev-vdW-DF2": 9.2, "RPBE": null, "ωB97M-V": 6.4}, "spread_in_decades": 2.8}, {"celsius": 400, "log10_per_second": {"r²SCAN+rVV10": 9.4, "HSE06-D3(BJ)": 9.3, "rev-vdW-DF2": 9.7, "RPBE": null, "ωB97M-V": 7.4}, "spread_in_decades": 2.3}]}, {"of": "Backwards from the path's end over the saddle. The molecule can desorb instead, so this doesn't rank gases by how readily they react.", "rates": [{"celsius": 100, "log10_per_second": {"r²SCAN+rVV10": 9.7, "HSE06-D3(BJ)": 8.8, "rev-vdW-DF2": 10.9, "RPBE": null, "ωB97M-V": 7.1}, "spread_in_decades": 3.8}, {"celsius": 200, "log10_per_second": {"r²SCAN+rVV10": 10.4, "HSE06-D3(BJ)": 9.6, "rev-vdW-DF2": 11.3, "RPBE": null, "ωB97M-V": 8.3}, "spread_in_decades": 3.0}, {"celsius": 300, "log10_per_second": {"r²SCAN+rVV10": 10.9, "HSE06-D3(BJ)": 10.2, "rev-vdW-DF2": 11.6, "RPBE": null, "ωB97M-V": 9.1}, "spread_in_decades": 2.5}, {"celsius": 400, "log10_per_second": {"r²SCAN+rVV10": 11.2, "HSE06-D3(BJ)": 10.7, "rev-vdW-DF2": 11.8, "RPBE": null, "ωB97M-V": 9.7}, "spread_in_decades": 2.1}]}]}, "notes": ["Where two minima follow each other on the path, the saddle between them wasn't located. They can differ in conformation or in bonding.", "A separate search over sites and conformers found no product of this equation alone that lies more than 0.05 eV below this path's.", "HSE06-D3(BJ)'s values are less sure, since the program warned of the saddle and the path's end (dispersion reference change)."], "states": {"about": "All of these are r²SCAN+rVV10's, unless a key names another method. An atom's number is its place in the cell, and a bonded neighbour is any atom within about 1.3 times the sum of the covalent radii, which at a saddle can be a mere contact. Energies count from the surface before the step, with any arriving gas far away. An imaginary wavenumber is from DFT's curvature along a direction that the optimiser's model gave, so its size is a lower limit. Stiff vibrations are the harmonic ones above 1300 cm⁻¹, of the atoms around the reacting bonds alone. Bader's charges are left out where their basins were doubtful, and on a slab with covalent bonds between like atoms, where their signs can mislead. Löwdin's are on another scale, and are too positive by the electrons that their orbitals miss, as their mean shows. A slab's gap and edges are those of the whole thin slab at its k-points, surface states and underside included, so they aren't the material's own. Those points omit Γ, so they can overstate even the slab's gap, and serve only to compare states. Where a molecule has no bound empty level, its LUMO is a state of its box. The dipole is the whole cell's, and is positive where its positive end is on top.", "in_order": [{"state": "the surface before the step", "is": "a minimum", "lengths_Å": {"Si49–H73": 1.49}, "stiff_vibrations_per_cm": [2055, 2159], "bonded_neighbours_Å": {"Si49": "H73 1.49, Si42 2.36, Ge41 2.40, Ge52 2.45", "H73": "Si49 1.49"}, "loewdin_charges_e": {"Si49": 0.2, "H73": -0.04, "mean of all atoms": 0.03}, "gap_eV": {"r²SCAN+rVV10": 1.68, "HSE06-D3(BJ)": 2.07}, "band_edges_from_the_vacuum_eV": {"r²SCAN+rVV10": {"highest_filled": -5.06, "lowest_empty": -3.38}, "HSE06-D3(BJ)": {"highest_filled": -5.27, "lowest_empty": -3.2}}, "dipole_e_Å": 0.01}, {"state": "the arriving gas", "is": "a molecule of ZrC₈H₂₄N₄", "lengths_Å": {"Zr81–N92": 2.06}, "bonded_neighbours_Å": {"Zr81": "N110 2.06, N92 2.06, N83 2.06, N101 2.06", "N92": "C91 1.44, C93 1.45, Zr81 2.06"}, "loewdin_charges_e": {"Zr81": 1.33, "N92": -0.44, "mean of all atoms": 0.04}, "homo_lumo_gap_eV": {"r²SCAN+rVV10": 4.13, "HSE06-D3(BJ)": 4.75}}, {"state": "the adsorbed complex", "is": "a minimum off the path, the lowest that was found with the gas whole, which may lie at another site", "energy_eV": -0.69, "lengths_Å": {"Zr81–N92": 2.06, "Zr81–H73": 3.2, "N92–H73": 2.52}, "bonded_neighbours_Å": {"H73": "Si49 1.49", "Zr81": "N101 2.05, N83 2.06, N92 2.06, N110 2.08", "N92": "C91 1.44, C93 1.45, Zr81 2.06"}, "loewdin_charges_e": {"H73": -0.06, "Zr81": 1.33, "N92": -0.41, "mean of all atoms": 0.03}, "gap_eV": {"r²SCAN+rVV10": 1.51, "HSE06-D3(BJ)": 2.07}, "dipole_e_Å": 0.15}, {"state": "the path's start", "is": "a minimum", "energy_eV": -0.63, "lengths_Å": {"H73–N92": 2.4, "Zr81–Si49": 4.7, "Si49–H73": 1.5, "Zr81–N92": 2.08}}, {"state": "the saddle", "is": "a saddle", "energy_eV": -0.2, "lengths_Å": {"H73–N92": 1.35, "Zr81–Si49": 4.46, "Si49–H73": 1.79, "Zr81–N92": 2.18}, "angles_deg": {"Si49–H73–N92": 166, "Zr81–N92–H73": 105, "H73–Si49–Zr81": 21, "N92–Zr81–Si49": 40}, "imaginary_wavenumber_per_cm": 946, "bonded_neighbours_Å": {"Si49": "H73 1.79, Si42 2.37, Ge41 2.41, Ge52 2.46", "H73": "N92 1.35, Si49 1.79", "Zr81": "N101 2.02, N83 2.03, N110 2.04, N92 2.18, C100 2.85", "N92": "H73 1.35, C93 1.46, C91 1.46, Zr81 2.18"}, "loewdin_charges_e": {"Si49": -0.1, "H73": 0.11, "Zr81": 1.33, "N92": -0.39, "mean of all atoms": 0.03}, "gap_eV": {"r²SCAN+rVV10": 1.68, "HSE06-D3(BJ)": 2.07}, "dipole_e_Å": 0.99}, {"state": "intermediate 1", "is": "a minimum", "energy_eV": -0.3, "lengths_Å": {"H73–N92": 1.09, "Zr81–Si49": 4.48, "Si49–H73": 2.14, "Zr81–N92": 2.25}}, {"state": "the path's end", "is": "a minimum", "energy_eV": -0.63, "lengths_Å": {"H73–N92": 1.02, "Zr81–Si49": 3.09, "Si49–H73": 2.82, "Zr81–N92": 2.37}, "bonded_neighbours_Å": {"Si49": "Si42 2.42, Ge41 2.44, Ge52 2.47, Zr81 3.09", "H73": "N92 1.02", "Zr81": "N83 2.03, N101 2.04, N110 2.10, N92 2.37, C100 2.79, C84 2.86, Si49 3.09", "N92": "H73 1.02, C93 1.47, C91 1.48, Zr81 2.37"}, "loewdin_charges_e": {"Si49": -0.28, "H73": 0.32, "Zr81": 1.25, "N92": -0.33, "mean of all atoms": 0.03}, "gap_eV": {"r²SCAN+rVV10": 1.67, "HSE06-D3(BJ)": 2.06}, "dipole_e_Å": 0.76}, {"state": "the surface after the step", "is": "a minimum", "lengths_Å": {"Zr81–Si49": 2.82}, "stiff_vibrations_per_cm": [2036], "bonded_neighbours_Å": {"Si49": "Si42 2.38, Ge41 2.43, Ge52 2.48, Zr81 2.82", "Zr81": "N110 2.02, N101 2.03, N83 2.03, C109 2.82, C84 2.85, C100 2.88, Si49 2.82"}, "loewdin_charges_e": {"Si49": -0.23, "Zr81": 1.19, "mean of all atoms": 0.03}, "gap_eV": {"r²SCAN+rVV10": 1.68, "HSE06-D3(BJ)": 2.07}, "band_edges_from_the_vacuum_eV": {"r²SCAN+rVV10": {"highest_filled": -4.13, "lowest_empty": -2.45}, "HSE06-D3(BJ)": {"highest_filled": -4.36, "lowest_empty": -2.29}}, "dipole_e_Å": 0.65}, {"state": "the leaving gas", "is": "a molecule of C₂H₇N", "lengths_Å": {"H73–N92": 1.01}, "bonded_neighbours_Å": {"H73": "N92 1.01", "N92": "H73 1.01, C91 1.45, C93 1.45"}, "loewdin_charges_e": {"H73": 0.31, "N92": -0.41, "mean of all atoms": 0.04}, "homo_lumo_gap_eV": {"r²SCAN+rVV10": 5.15, "HSE06-D3(BJ)": 5.61}}]}, "structures": {"about": "Positions in Å of the reacting groups and the atoms that hold them, with the vacuum along +z. The slab is periodic in its plane, so two bonded atoms may be printed a cell apart. The minima and saddles are r²SCAN+rVV10's.", "the path's start": "Ge41 4.23 4.08 13.96; Si42 6.99 6.83 13.85; Si49 6.09 5.06 15.12; Ge52 7.79 3.31 15.14; H73 5.78 5.44 16.54; Zr81 5.81 5.38 19.80; C82 8.85 4.56 19.20; N83 7.84 5.54 19.53; C84 8.41 6.86 19.69; H85 9.35 4.79 18.24; H86 9.63 4.50 19.97; H87 8.40 3.56 19.10; H88 9.18 6.88 20.47; H89 7.64 7.58 20.00; H90 8.86 7.24 18.76; C91 3.41 6.04 17.88; N92 4.68 6.45 18.41; C93 5.09 7.73 17.89; H94 3.43 5.98 16.77; H95 3.14 5.04 18.25; H96 2.60 6.74 18.15; H97 6.08 8.02 18.27; H98 4.38 8.53 18.15; H99 5.17 7.73 16.79; C100 5.58 2.76 18.56; N101 5.16 3.44 19.76; C102 4.34 2.62 20.62; H103 6.17 3.43 17.92; H104 4.73 2.41 17.96; H105 6.22 1.89 18.78; H106 4.04 3.18 21.51; H107 3.43 2.28 20.11; H108 4.88 1.72 20.96; C109 4.00 6.62 21.95; N110 5.34 6.16 21.64; C111 6.26 6.43 22.72; H112 3.32 6.43 21.11; H113 3.59 6.12 22.84; H114 3.97 7.71 22.15; H115 7.27 6.09 22.46; H116 6.32 7.51 22.96; H117 5.96 5.92 23.65", "the saddle": "Ge41 4.28 4.11 13.96; Si42 6.96 6.79 13.86; Si49 6.03 5.12 15.27; Ge52 7.75 3.36 15.15; H73 5.52 5.63 16.91; Zr81 5.85 5.30 19.72; C82 8.90 4.44 19.20; N83 7.86 5.41 19.49; C84 8.39 6.76 19.59; H85 9.40 4.66 18.24; H86 9.67 4.43 19.98; H87 8.47 3.44 19.13; H88 9.13 6.84 20.40; H89 7.59 7.48 19.81; H90 8.87 7.08 18.66; C91 3.51 5.91 17.68; N92 4.92 6.21 17.97; C93 5.23 7.61 17.68; H94 3.31 6.06 16.61; H95 3.30 4.87 17.92; H96 2.84 6.56 18.24; H97 6.28 7.82 17.88; H98 4.61 8.29 18.27; H99 5.05 7.84 16.61; C100 5.64 2.70 18.56; N101 5.13 3.41 19.72; C102 4.20 2.62 20.49; H103 6.31 3.35 17.96; H104 4.84 2.38 17.88; H105 6.23 1.82 18.83; H106 3.84 3.19 21.35; H107 3.34 2.31 19.89; H108 4.67 1.71 20.88; C109 3.77 6.29 21.49; N110 5.22 6.33 21.36; C111 5.85 7.14 22.37; H112 3.32 5.68 20.70; H113 3.46 5.86 22.45; H114 3.33 7.30 21.41; H115 6.93 7.14 22.24; H116 5.50 8.18 22.34; H117 5.64 6.76 23.38", "the path's end": "Ge41 4.31 4.12 13.99; Si42 6.93 6.76 13.94; Si49 6.03 5.09 15.43; Ge52 7.77 3.34 15.17; H73 4.50 6.83 17.03; Zr81 5.74 4.75 18.48; C82 8.87 4.43 19.32; N83 7.72 5.11 18.78; C84 8.00 6.50 18.50; H85 9.70 4.40 18.59; H86 9.25 4.95 20.22; H87 8.63 3.41 19.61; H88 8.29 7.06 19.40; H89 7.13 7.00 18.06; H90 8.81 6.60 17.76; C91 2.92 5.79 17.76; N92 4.21 6.48 17.94; C93 4.10 7.61 18.87; H94 2.15 6.47 17.41; H95 3.04 4.99 17.02; H96 2.61 5.36 18.71; H97 5.07 8.11 18.97; H98 3.81 7.24 19.85; H99 3.36 8.34 18.52; C100 6.27 2.01 18.68; N101 5.08 2.82 18.49; C102 3.89 2.10 18.86; H103 7.17 2.59 18.44; H104 6.29 1.15 18.01; H105 6.36 1.65 19.72; H106 3.00 2.72 18.72; H107 3.75 1.20 18.24; H108 3.92 1.78 19.91; C109 3.99 4.76 21.10; N110 5.22 5.18 20.47; C111 5.98 6.01 21.38; H112 3.41 4.10 20.46; H113 4.19 4.22 22.04; H114 3.34 5.62 21.37; H115 6.94 6.29 20.95; H116 5.44 6.93 21.65; H117 6.18 5.48 22.33"}, "notes_on_the_results": {"doubts": ["Another proposed path, which might be lower, came to nothing in DFT. The path has a hump, at which no saddle was found."]}, "run_times": ["search for the step's paths with the learned potential PET-MAD and D3(BJ) (117 atoms): 3,335 s on 16 vCPUs (Intel Xeon).", "first guesses at the step's saddles with the learned potential PET-MAD and D3(BJ) (117 atoms): 465 s on 16 vCPUs (AMD EPYC).", "searches for saddles and their ends with a learned potential, and not DFT, 3 runs (117 atoms): 28 to 117 s each on one shared H100.", "turning groups about their bonds, with no energies: 5 s on 4 vCPUs (Intel Xeon).", "relaxations with a learned potential, and not DFT, 2 runs (107 to 117 atoms): 30 to 40 s each on one shared H100.", "checks of the proposed structures with the learned potential PET-MAD and D3(BJ), 2 runs (117 atoms): 63 to 302 s each on 8 vCPUs (AMD EPYC, Intel Xeon).", "r²SCAN+rVV10 relaxation in our DFT code, with the learned potential PET-MAD choosing the steps, 10 runs (80 to 117 atoms): 56 to 792 s each on 16 vCPUs (AMD EPYC, Intel Xeon).", "r²SCAN+rVV10 single point in our DFT code, with a search for lower electronic states, 14 runs (80 to 117 atoms): 73 to 457 s each on 16 vCPUs (AMD EPYC, Intel Xeon, Intel Xeon 6975P-C).", "r²SCAN+rVV10 relaxation of a molecule in our DFT code, with the learned potential PET-MAD choosing the steps (37 atoms): 69 s on 16 vCPUs (AMD EPYC).", "r²SCAN+rVV10 single point of a molecule in our DFT code, with a search for lower electronic states (37 atoms): 40 s on 16 vCPUs (AMD EPYC).", "r²SCAN+rVV10 search for saddles and their ends in our DFT code, with the learned potential PET-MAD choosing the steps (117 atoms): 12,999 s on 16 vCPUs (Intel Xeon).", "search for the lowest product with the learned potential PET-MAD and D3(BJ) (117 atoms): 601 s on 16 vCPUs (AMD EPYC).", "r²SCAN+rVV10 relaxation of a molecule in our DFT code, with the learned potential PET-MAD choosing the steps, 2 runs (10 atoms): 27 to 59 s each on 8 vCPUs (AMD EPYC, Intel Xeon).", "r²SCAN+rVV10 single point of a molecule in our DFT code, with a search for lower electronic states, 2 runs (10 atoms): 24 to 64 s each on 8 vCPUs (AMD EPYC, Intel Xeon).", "rev-vdW-DF2 single point of a molecule in our DFT code, with a search for lower electronic states (37 atoms): 26 s on 16 vCPUs (AMD EPYC).", "RPBE single point of a molecule in our DFT code, with a search for lower electronic states (37 atoms): 18 s on 16 vCPUs (AMD EPYC).", "HSE06-D3(BJ) single point of a molecule in our DFT code, with a search for lower electronic states (37 atoms): 15 s on one H200.", "ωB97M-V single point of a molecule in our DFT code, with a search for lower electronic states (37 atoms): 28 s on one H100.", "rev-vdW-DF2 single point of a molecule in our DFT code, with a search for lower electronic states (10 atoms): 24 s on 8 vCPUs (AMD EPYC).", "RPBE single point of a molecule in our DFT code, with a search for lower electronic states (10 atoms): 21 s on 8 vCPUs (AMD EPYC).", "HSE06-D3(BJ) single point of a molecule in our DFT code, with a search for lower electronic states (10 atoms): 24 s on 8 vCPUs (AMD EPYC).", "ωB97M-V single point of a molecule in our DFT code, with a search for lower electronic states (10 atoms): 56 s on 8 vCPUs (AMD EPYC).", "rev-vdW-DF2 single point in our DFT code, with a search for lower electronic states (80 atoms): 46 s on 16 vCPUs (AMD EPYC).", "RPBE single point in our DFT code, with a search for lower electronic states (80 atoms): 44 s on 16 vCPUs (AMD EPYC).", "HSE06-D3(BJ) single point in our DFT code, with a search for lower electronic states (80 atoms): 22 s on one H200.", "ωB97M-V single point in our DFT code, with a search for lower electronic states (80 atoms): 53 s on one H200.", "rev-vdW-DF2 single points on 4 structures in our DFT code, with a search for lower electronic states (117 atoms): 364 s on 16 vCPUs (AMD EPYC).", "RPBE single points on 4 structures in our DFT code, with a search for lower electronic states (117 atoms): 402 s on 16 vCPUs (Intel Xeon).", "HSE06-D3(BJ) single points on 4 structures in our DFT code, with a search for lower electronic states (117 atoms): 2,616 s on 16 vCPUs (AMD EPYC).", "ωB97M-V single points on 4 structures in our DFT code, with a search for lower electronic states (117 atoms): 269 s on one H100.", "r²SCAN+rVV10 force constants by finite differences in our DFT code, 6 runs (37 to 117 atoms): 521 to 4,333 s each on 16 vCPUs (AMD EPYC, Intel Xeon).", "r²SCAN+rVV10 force constants by finite differences in our DFT code (10 atoms): 257 s on 8 vCPUs (AMD EPYC)."]}